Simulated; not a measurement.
{"formula": "BaPtIrO6", "space_group": "P312", "property": "piezoelectric response", "method": {"name": "r²SCAN, from the Berry phases and stresses of strained cells, the Born charges and the vibrations at Γ, at 0 K, with those charges from Berry phases, and with the electronic permittivity in HSE06, in its magnetic order", "program": "dft", "known_error": "In our tests of r²SCAN on three crystals like wurtzite, d₃₃ was 2 to 20% from the measured one, and a soft crystal's coefficients, or those whose electrons' and atoms' parts largely cancel, can be much further off; none of those tests was on a magnet."}, "notes": ["Perturbation theory here doesn't take r²SCAN with spin, so the electronic permittivity, on which k² and g rest in part, is HSE06's. In our tests HSE06's electronic permittivity was 5% below the measured one in MnO, and 7 to 25% below PBEsol+U's in four oxides.", "The coefficients are the independent ones of one domain, in Voigt's notation, with x along a and y in the plane of a and b. e is for a held strain, and d for a free crystal. Both change sign in the inverted crystal.", "The values leave out spin–orbit coupling.", "The remaining notes are on the crystal's structure and ground state.", "The magnetic orders were compared without spin–orbit coupling, which is strong on Ir, and can change which is lowest.", "r²SCAN can choose the wrong magnetic order, or give one to a crystal that really has none."], "caution": "The crystal's structure or ground state is in some doubt; see the notes after the results.", "structure": {"cell": {"a": 5.268, "c": 5.739}, "sites": [["Ba", "1a", 0, 0, 0], ["Pt", "1d", "1/3", "2/3", 0.5], ["Ir", "1f", "2/3", "1/3", 0.5], ["O", "6l", 0.377, 0.0083, 0.6852]], "relaxed_in": "r²SCAN", "starting_structure": "a calculated one from the Alexandria database"}, "values": {"largest_longitudinal_e_C_per_m2": 0.17, "largest_longitudinal_d_pC_per_N": 3.1, "largest_shear_d_pC_per_N": 7.1, "size_of_hydrostatic_d_pC_per_N": 0.0, "largest_longitudinal_g_mV_m_per_N": 23.5, "largest_thickness_coupling_k2_percent": 0.1, "largest_shear_thickness_coupling_k2_percent": 0.9, "largest_clamped_film_e31f_C_per_m2": 0.32, "largest_harvesting_figure_GPa": 0.78, "e_C_per_m2": {"e14": -0.1, "e22": -0.17}, "d_pC_per_N": {"d14": -5.2, "d22": -3.1}, "elastic_constants_GPa": {"C11": 182, "C12": 106, "C13": 65.8, "C33": 111, "C44": 34.5, "C15": -12.4}}, "ground_state": {"method": "r²SCAN", "program": "dft", "energy_above_hull_meV_per_atom": 17, "magnetic_order": "antiferromagnetic"}, "notes_on_the_results": {"notes": ["The longitudinal e is largest in size along the lattice's [1 −1 0], at −0.17 C/m². Of that, +0.20 comes from the electrons with the atoms held, and −0.37 from the atoms' shifts, to which the vibration at 519 cm⁻¹ (88% O, by kinetic energy) gives −0.31.", "A plate's most nearly longitudinal thickness vibration has a coupling k² of up to 0.1%, with the plate's normal along the lattice's [1 −1 0]. Along it, the static permittivity with the cell held is 14.6, and the stiffness against stretching is 182 GPa. A shear thickness vibration's k² is up to 0.9%, with the normal along (x, y, z) = (−0.89, 0.00, 0.45). Its motion is along (x, y, z) = (0.00, 1.00, 0.00), with an e of 0.18 C/m² in size and a stiffness at zero field of 27.3 GPa. The static permittivity along that normal is 13.8.", "In a film that its substrate holds in the plane, the transverse coefficient e₃₁,f, which is the charge on its faces for a stretch in the plane, is up to 0.32 C/m² in size, with the film's normal along the lattice's [1 −1 0]. With that normal, e₃₁,f is +0.32 C/m² for a stretch along (x, y, z) = (0.46, 0.79, −0.40), against +0.01 for one across that. Of the +0.32, −0.61 comes from the electrons with the atoms held, and +0.93 from the atoms' shifts, to which the vibration at 519 cm⁻¹ (88% O, by kinetic energy) gives +0.77. The harvesting figure e₃₁,f²/ε is up to 0.78 GPa, with the normal along the lattice's [1 −1 0], where the film's relative permittivity is 14.6.", "In size, the largest longitudinal d is 3.1 pC/N, along the lattice's [1 −1 0]. The largest voltage coefficient g of a plate with electrodes on its faces, which is d over the free crystal's permittivity, both along its normal, is 23.5 mV m/N, along the lattice's [1 −1 0]. The largest shear coefficient of any cut is 7.1 pC/N in size, with the field along (x, y, z) = (−0.94, 0.00, 0.34), and the shear in a plane that contains the field. The crystal isn't polar, so an equal pressure on all sides gives no polarisation.", "For comparison, the crystal was relaxed again and calculated wholly in PBEsol, with a U of 2.5 eV on Ir. Its volume there is 1.7% smaller. Its gap on the k-mesh is then 0.20 eV. That gives a largest longitudinal e of 0.19 C/m² and d of 3.2 pC/N. That relaxation, and any run in PBEsol with phonons or Berry phases, count in this record's times, but not in its values.", "The remaining notes are on the crystal's structure and ground state.", "Without a U, the gap in r²SCAN of a compound with moments on an open d shell can be several times too narrow."]}, "run_times": {"this_property": ["r²SCAN finite-difference Γ-point phonons with their ground state (18 atoms, 196 k-points, spin-polarised): 5.2 min on 16 vCPUs (AMD EPYC).", "r²SCAN single point with Berry-phase polarisation, 15 runs (18 atoms, spin-polarised): from 13 s to 57 s (both of those: 196 k-points) on 16 vCPUs (AMD EPYC), summing to 9.2 min.", "HSE06 single point (18 atoms, 32 k-points, spin-polarised): 33 s on 16 vCPUs (AMD EPYC).", "HSE06 DFPT permittivity and Born charges with their ground state (18 atoms, 32 k-points, further k-points of its own for the field's response, spin-polarised): 2.5 min on 32 vCPUs (AMD EPYC).", "PBEsol+U single point, 12 runs (18 atoms, spin-polarised): from 8 s (32 k-points, light settings) to 26 s (192 k-points) on 4 vCPUs (AMD EPYC), summing to 3.1 min.", "PBEsol+U search for the lowest filling of the orbitals, 2 runs (18 atoms, 12 k-points, spin-polarised, light settings): 6 s each on 4 vCPUs (AMD EPYC).", "PBEsol+U relaxation (18 atoms, 75 k-points, spin-polarised, 5 steps): 14 s on 16 vCPUs (AMD EPYC).", "PBEsol+U single point with band energies, 3 runs (18 atoms, 196 k-points, spin-polarised): from 7 s (bands at 12 k-points) to 20 s (bands at 70 k-points) on 16 vCPUs (AMD EPYC), summing to 43 s.", "PBEsol+U DFPT Γ-point phonons, permittivity and Born charges with their ground state (18 atoms, 196 k-points, further k-points of its own for the field's response, spin-polarised): 2.7 min on 16 vCPUs (AMD EPYC).", "PBEsol+U single point with Berry-phase polarisation, 5 runs (18 atoms, 324 k-points, spin-polarised): 13 to 29 s each on 16 vCPUs (AMD EPYC), summing to 1.9 min.", "Together these used 7.0 vCPU-hours."]}}